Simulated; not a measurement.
{"material": "amorphous Al₂Ti₂O₇ on Ge", "family": "amorphous insulators on silicon, germanium and other cubic channels", "design": {"channel": "Ge", "host": "Ti", "guest": "Al", "share": 0.5, "nitrogen": 0}, "what": "one cell of amorphous Al₂Ti₂O₇", "formula": "Al20Ti20O70", "method": "Quenched from the melt with the learned potential PET-MAD, which also gave the vibrations, and relaxed with its cell in r²SCAN (our DFT code). The gap with vibrations is from one snapshot, so its difference from the gap at rest is noisy. A gap is at Γ. It passes over one filled level for every 20 anions, and up to as many empty ones that are spread over fewer than ten atoms. The optical permittivity is from r²SCAN in VASP.", "check_against_measurements": {"summary": "This method failed its check, against internal photoemission from one group on 12 channels and photoemission from seven groups on silicon. Between channels, a change in the insulator's conduction edge over the channel's valence edge was 0.68 eV off (root mean square), where 0.5 was allowed and predicting no change gives 0.70. A change of insulator was 0.69 eV off for electrons, against 0.64, and 0.87 for holes, against 0.92. Without silica, both were about twice as far off as predicting no change. Against internal photoemission, the conduction edges of insulators other than silica lay 0.5 eV too low on silicon, on average, and 0.5 eV too high on germanium. Barriers for holes were 0.7 eV too high on average, and Al₂O₃'s and HfO₂'s on silicon 0.9 to 2.3 eV too high. Nine of the alloy channels weren't compared, SiGe among them. The channel's gap, which the barrier for electrons subtracts, is unchecked, as are the density, the permittivity and the bonds.", "properties": {}}, "caveats": ["By our own rule, a cell is partly crystallised if its cations' strongest Bragg peak is over half a perfect crystal's. Glassy ones have 0.15 to 0.4 of it, and some lie between.", "The hybrid's gaps of these glasses can miss those of real films by about 2 eV either way. Silica's is 9.9 eV against a measured 8.9 (Afanas'ev and Stesmans, 2000)."], "quench_ps": 13.8, "partly_crystallised": false, "density_g_cm3": 3.181, "optical_permittivity_zz": 3.76, "gap_ev": {"r2scan": 3.248, "hse06": 4.523, "dielectric_dependent_pbe0": 5.457, "dielectric_dependent_pbe0_with_vibrations": 5.727}, "cations": {"Al": {"anions_around": 4.55, "median_bond_angstrom": 1.8}, "Ti": {"anions_around": 5.2, "median_bond_angstrom": 1.92}}, "largest_force_left_ev_angstrom": 0.026, "structure_from_learned_potential": {"lattice_angstrom": [[11.11, 0.0, 0.0], [0.0, 11.11, 0.0], [0.0, 0.0, 11.11]], "sites_fractional": [["O", 0.4072, 0.7525, 0.2342], ["Al", 0.1767, 0.3619, 0.4348], ["O", 0.8231, 0.0967, 0.0915], ["O", 0.5813, 0.1277, 0.009], ["Al", 0.7366, 0.7182, 0.7237], ["O", 0.3055, 0.8956, 0.7774], ["Al", 0.388, 0.5622, 0.6734], ["O", 0.6522, 0.7103, 0.5898], ["O", 0.6335, 0.9138, 0.0291], ["Ti", 0.0808, 0.9786, 0.2652], ["O", 0.0589, 0.4287, 0.6596], ["Ti", 0.1709, 0.9528, 0.8544], ["O", 0.4855, 0.1238, 0.4678], ["Ti", 0.7341, 0.0471, 0.9667], ["O", 0.4987, 0.9931, 0.2401], ["O", 0.002, 0.65, 0.0876], ["O", 0.416, 0.4379, 0.0341], ["Ti", 0.9025, 0.9433, 0.728], ["Al", 0.5208, 0.1372, 0.3124], ["O", 0.8269, 0.7606, 0.3992], ["O", 0.0911, 0.0034, 0.4264], ["Al", 0.1379, 0.2669, 0.1764], ["Al", 0.5008, 0.749, 0.5324], ["O", 0.2472, 0.3615, 0.8518], ["Ti", 0.4793, 0.8553, 0.7945], ["O", 0.6799, 0.179, 0.3222], ["O", 0.9468, 0.5902, 0.5501], ["O", 0.3088, 0.2774, 0.51], ["Al", 0.7283, 0.8352, 0.4987], ["Ti", 0.4275, 0.6142, 0.9914], ["O", 0.4506, 0.5883, 0.5009], ["O", 0.8318, 0.8231, 0.6463], ["Ti", 0.8745, 0.7369, 0.1969], ["O", 0.5824, 0.806, 0.402], ["O", 0.3475, 0.8071, 0.4452], ["Ti", 0.9626, 0.1236, 0.4888], ["O", 0.1594, 0.1093, 0.8858], ["Ti", 0.1146, 0.5911, 0.5771], ["O", 0.8525, 0.2546, 0.4985], ["Ti", 0.3058, 0.6238, 0.3382], ["O", 0.7821, 0.4654, 0.464], ["Al", 0.7517, 0.3336, 0.8429], ["Ti", 0.4354, 0.3844, 0.8695], ["O", 0.4069, 0.2125, 0.8733], ["O", 0.2284, 0.5644, 0.708], ["O", 0.3612, 0.9696, 0.0429], ["O", 0.8379, 0.3255, 0.2663], ["Ti", 0.1228, 0.5563, 0.0804], ["Ti", 0.2848, 0.829, 0.0675], ["O", 0.2315, 0.3285, 0.2878], ["O", 0.0245, 0.4127, 0.4107], ["O", 0.5419, 0.9967, 0.8224], ["O", 0.5449, 0.1742, 0.6739], ["Al", 0.8426, 0.6087, 0.428], ["O", 0.5917, 0.3427, 0.8554], ["O", 0.8171, 0.3774, 0.7053], ["O", 0.8079, 0.695, 0.0243], ["O", 0.1846, 0.6035, 0.2463], ["O", 0.7181, 0.792, 0.1964], ["O", 0.1512, 0.8586, 0.9876], ["O", 0.9706, 0.8647, 0.2118], ["O", 0.7023, 0.986, 0.5351], ["O", 0.2199, 0.5255, 0.4663], ["Al", 0.2585, 0.2209, 0.9249], ["O", 0.4003, 0.4949, 0.2845], ["O", 0.4068, 0.7218, 0.6694], ["Al", 0.6656, 0.7611, 0.9984], ["Ti", 0.2406, 0.1112, 0.4708], ["Al", 0.9539, 0.4348, 0.2732], ["O", 0.2574, 0.2656, 0.0762], ["O", 0.2191, 0.8791, 0.2224], ["O", 0.6284, 0.5798, 0.3157], ["O", 0.064, 0.1305, 0.1967], ["O", 0.7339, 0.1726, 0.8503], ["O", 0.5654, 0.6584, 0.0741], ["Al", 0.1441, 0.4582, 0.7915], ["Ti", 0.4668, 0.2807, 0.5667], ["Al", 0.5224, 0.4952, 0.3933], ["Ti", 0.9063, 0.4076, 0.5787], ["O", 0.8962, 0.5823, 0.2777], ["O", 0.1554, 0.7496, 0.5775], ["O", 0.4398, 0.5555, 0.8357], ["O", 0.2667, 0.6395, 0.0396], ["O", 0.3, 0.0523, 0.337], ["O", 0.064, 0.519, 0.9148], ["O", 0.8399, 0.6231, 0.7946], ["O", 0.471, 0.2561, 0.2305], ["O", 0.1017, 0.2177, 0.484], ["Al", 0.3647, 0.9039, 0.3059], ["Al", 0.7343, 0.3196, 0.4045], ["Al", 0.5648, 0.0394, 0.5799], ["Ti", 0.823, 0.1579, 0.2401], ["O", 0.9403, 0.0744, 0.6381], ["O", 0.8928, 0.0609, 0.346], ["O", 0.0527, 0.8952, 0.763], ["O", 0.6308, 0.7599, 0.8364], ["O", 0.4334, 0.4044, 0.6742], ["O", 0.575, 0.3573, 0.4549], ["Al", 0.5585, 0.1643, 0.8443], ["Al", 0.5101, 0.0054, 0.0793], ["O", 0.4144, 0.7756, 0.9407], ["O", 0.4857, 0.9038, 0.6151], ["Al", 0.3655, 0.3529, 0.18], ["Ti", 0.5844, 0.7225, 0.2554], ["Ti", 0.2859, 0.8471, 0.6065], ["Ti", 0.8925, 0.5729, 0.9353], ["O", 0.8266, 0.9475, 0.8716], ["O", 0.0522, 0.4047, 0.149], ["O", 0.2601, 0.0099, 0.5914], ["O", 0.8201, 0.43, 0.9493]]}, "structure_after_r2scan": {"lattice_angstrom": [[11.265, -0.31, 0.023], [-0.31, 10.964, -0.16], [0.023, -0.16, 11.071]], "sites_fractional": [["O", 0.4172, 0.7356, 0.2382], ["Al", 0.1724, 0.3598, 0.4329], ["O", 0.8257, 0.1139, 0.083], ["O", 0.5793, 0.1343, 0.0101], ["Al", 0.7369, 0.7254, 0.7285], ["O", 0.3094, 0.8921, 0.7795], ["Al", 0.3911, 0.5592, 0.6729], ["O", 0.6475, 0.7193, 0.5977], ["O", 0.6334, 0.9222, 0.0363], ["Ti", 0.1066, 0.9706, 0.2654], ["O", 0.0565, 0.4275, 0.6602], ["Ti", 0.1711, 0.9495, 0.8463], ["O", 0.4819, 0.1187, 0.4662], ["Ti", 0.7298, 0.0568, 0.9627], ["O", 0.4878, 0.9893, 0.2378], ["O", 0.0045, 0.6431, 0.0894], ["O", 0.4164, 0.4409, 0.0353], ["Ti", 0.9067, 0.952, 0.732], ["Al", 0.5118, 0.1376, 0.3111], ["O", 0.8265, 0.7624, 0.4042], ["O", 0.0743, 0.0048, 0.4266], ["Al", 0.1347, 0.2616, 0.1723], ["Al", 0.5023, 0.7482, 0.5336], ["O", 0.2473, 0.3604, 0.8486], ["Ti", 0.4854, 0.847, 0.7996], ["O", 0.667, 0.1822, 0.3239], ["O", 0.9576, 0.5951, 0.5539], ["O", 0.3063, 0.2695, 0.507], ["Al", 0.7288, 0.8385, 0.5023], ["Ti", 0.4291, 0.6136, 0.9977], ["O", 0.454, 0.583, 0.5051], ["O", 0.8311, 0.8315, 0.6458], ["Ti", 0.8798, 0.7342, 0.1973], ["O", 0.5868, 0.8039, 0.4041], ["O", 0.3501, 0.796, 0.4426], ["Ti", 0.9504, 0.1275, 0.4864], ["O", 0.1545, 0.1067, 0.8805], ["Ti", 0.1227, 0.5878, 0.5793], ["O", 0.8447, 0.2594, 0.5013], ["Ti", 0.3109, 0.618, 0.3357], ["O", 0.7839, 0.4723, 0.4692], ["Al", 0.7479, 0.3427, 0.8445], ["Ti", 0.4371, 0.3862, 0.8654], ["O", 0.404, 0.2119, 0.8714], ["O", 0.2347, 0.5596, 0.7078], ["O", 0.3564, 0.9767, 0.0342], ["O", 0.8313, 0.3298, 0.2692], ["Ti", 0.1221, 0.5506, 0.0767], ["Ti", 0.2796, 0.8288, 0.0505], ["O", 0.2268, 0.3216, 0.2878], ["O", 0.0257, 0.4133, 0.4089], ["O", 0.5454, 0.9971, 0.8245], ["O", 0.5424, 0.1758, 0.6733], ["Al", 0.8562, 0.6145, 0.4338], ["O", 0.5907, 0.349, 0.8574], ["O", 0.8136, 0.3874, 0.7084], ["O", 0.8192, 0.7065, 0.0239], ["O", 0.1908, 0.5901, 0.2415], ["O", 0.7259, 0.7929, 0.1946], ["O", 0.1451, 0.8541, 0.9773], ["O", 0.9835, 0.86, 0.2176], ["O", 0.7027, 0.9921, 0.5348], ["O", 0.2255, 0.5218, 0.4675], ["Al", 0.2569, 0.2209, 0.921], ["O", 0.4005, 0.4855, 0.2869], ["O", 0.4129, 0.7211, 0.6739], ["Al", 0.6773, 0.7705, 0.0084], ["Ti", 0.2224, 0.1044, 0.4749], ["Al", 0.9566, 0.435, 0.2727], ["O", 0.2532, 0.2696, 0.0721], ["O", 0.2304, 0.856, 0.2122], ["O", 0.6277, 0.574, 0.3117], ["O", 0.0841, 0.1111, 0.1927], ["O", 0.7284, 0.1805, 0.8474], ["O", 0.571, 0.6618, 0.0721], ["Al", 0.146, 0.4541, 0.7909], ["Ti", 0.4622, 0.2745, 0.5657], ["Al", 0.5211, 0.4912, 0.3937], ["Ti", 0.9038, 0.413, 0.5819], ["O", 0.9042, 0.5838, 0.2823], ["O", 0.1682, 0.748, 0.584], ["O", 0.4418, 0.5588, 0.8389], ["O", 0.265, 0.6392, 0.0316], ["O", 0.2812, 0.0285, 0.3433], ["O", 0.0631, 0.517, 0.9105], ["O", 0.8395, 0.6331, 0.7945], ["O", 0.4586, 0.2482, 0.2273], ["O", 0.0946, 0.2197, 0.4879], ["Al", 0.3662, 0.889, 0.304], ["Al", 0.7303, 0.3242, 0.4084], ["Al", 0.5666, 0.0423, 0.5757], ["Ti", 0.805, 0.1621, 0.2373], ["O", 0.938, 0.0834, 0.6401], ["O", 0.8815, 0.0755, 0.3385], ["O", 0.0503, 0.8924, 0.7557], ["O", 0.6355, 0.7645, 0.8447], ["O", 0.4336, 0.4016, 0.6769], ["O", 0.5723, 0.3571, 0.4573], ["Al", 0.5551, 0.1671, 0.8454], ["Al", 0.5054, 0.0071, 0.0755], ["O", 0.4203, 0.7794, 0.9445], ["O", 0.4809, 0.9075, 0.6111], ["Al", 0.3619, 0.3496, 0.1806], ["Ti", 0.5915, 0.7179, 0.2563], ["Ti", 0.2979, 0.8534, 0.6095], ["Ti", 0.8975, 0.5824, 0.9318], ["O", 0.8245, 0.9551, 0.8728], ["O", 0.049, 0.3945, 0.1468], ["O", 0.2529, 0.0116, 0.5975], ["O", 0.8188, 0.4405, 0.9538]]}, "run_times": ["r²SCAN and HSE06 on the channel's crystal in our DFT code (8 atoms): 44 s on 16 vCPUs (Intel Xeon).", "melt, quench and vibrations of the glass with PET-MAD, 6 runs (110 atoms): 818 to 1,363 s each on 4 vCPUs (Intel Xeon).", "r²SCAN relaxation of the glass in our DFT code, 6 runs (110 atoms): 114 to 442 s each on 16 vCPUs (AMD EPYC, Intel Xeon).", "levels of the glass in our DFT code, once with HSE06 and twice with dielectric-dependent PBE0, 6 runs (110 atoms): 258 to 387 s each on 16 vCPUs (AMD EPYC, Intel Xeon).", "melt and quench of the insulator on the channel with PET-MAD, 10 runs (236 atoms): 749 to 1,516 s each on 16 vCPUs (AMD EPYC, Intel Xeon).", "r²SCAN relaxation of the stack in our DFT code, 10 runs (236 atoms): 211 to 772 s each on 16 vCPUs (AMD EPYC, Intel Xeon)."]}